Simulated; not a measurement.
{"formula": "CaAlSiN3", "space_group": "Cc", "property": "a calculation that gave no result", "of": "a U for most anions' p and metals' d shells, and the gap", "method": {"name": "ACBN0, starting from the crystal as relaxed in r²SCAN", "program": "Octopus 16.4", "in_general": "ACBN0 gives most anions' p shells and most metals' filled or filling d shells a U, from their Hartree–Fock energy, self-consistently in PBEsol without spin–orbit coupling. Its orbitals aren't orthogonalised, which can change gaps by 1 eV. A magnet starts from its ground state's order, and its orbitals' states aren't searched. On 67 crystals, four magnetic, our tests missed measured gaps by 0.5 eV on average, and by up to 2.4. Our own scripts read the gaps from them.", "caveats": ["Al and Si are usually mixed on one site. Here they are ordered, in Cc."]}, "notes": ["Its times may leave out other runs that it had begun."], "structure": {"cell": {"a": 9.85, "b": 5.648, "c": 5.041, "beta": 90.12}, "sites": [["Ca", "4a", 0, 0.1874, 0], ["Al", "4a", 0.1765, 0.3407, 0.4675], ["Si", "4a", 0.3278, 0.1569, 0.9725], ["N", "4a", -0.0051, 0.2535, 0.5072], ["N", "4a", 0.2164, 0.3604, 0.1046], ["N", "4a", 0.2921, 0.1157, 0.6307]], "relaxed_in": "r²SCAN", "starting_structure": "a guess, made by putting its elements into the structure of NaSi2N3 from the Materials Project"}, "notes_on_the_results": {"notes": ["With ACBN0's U's the electrons did not reach self-consistency."]}, "run_times": {"this_calculation": ["Octopus, PBEsol ACBN0 self-consistent DFT+U ground state, with its SCF unconverged (12 atoms, 4×4×4 k-mesh, 30×34×34 real-space grid): 32 min on 16 vCPUs (AMD EPYC)."]}}